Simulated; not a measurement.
{"formula": "CoGeO3", "space_group": "C2/c", "property": "orbital make-up of the electronic states", "method": {"name": "r²SCAN+U (U = 2.3 eV on Co), with Löwdin's projections of the states", "program": "our DFT code", "known_error": "In our tests on eleven compounds of Cr to Ni, VASP's U, which acts on other orbitals than our DFT code's, gave the d states 1 to 9 points more of the valence edge, in one made the lowest empty state another band's, and moved the d states' centre up by up to 0.4 eV and the anion's p down by up to 0.6 in the five where those were compared, while another choice of orbitals often changes a share by 10 to 60% of itself."}, "notes": ["Our DFT code projects the states on free atoms' orbitals, made orthogonal by Löwdin's method, and our own script averages over energy, so counts and shares are approximate.", "A shell's centre is the mean energy of the middle 80% of its filled states, over all its element's atoms, and its marks are the means around their 10% and 90% points. Its count includes its share of the bonds, so a formally empty shell has one too.", "What a shell has below the lowest energy that is counted, as in the 2s bands of N, O and F, is left out, so its count can be short.", "Energies are from the valence-band top, and states are counted down to −12 eV, or −17 for Ge 4s. A shell may have gaps between its marks, so its centre is a mean and needn't be a level. Weight in a distant band can pull a mark far out, and the centre too.", "The U lowers the filled states of the shell that it acts on and raises the empty ones, so these figures depend on its size.", "The shares of the highest filled and the lowest empty state are means over any states that are degenerate with them. Those within 0.3 eV can differ, since a flatter band nearby can outweigh that state.", "The remaining notes are on the crystal's structure and ground state.", "A real form can lie above another if it is made at high pressure or temperature. DFT can also misrank two forms, as r²SCAN puts rutile above anatase, and hcp Co above bcc.", "In our tests on oxides, the gap in r²SCAN with a U missed measured ones by 0.5 eV on average, and was about as often too wide as too narrow.", "r²SCAN+U can choose the wrong magnetic order, or give one to a crystal that really has none."], "caution": "Some of these results are doubtful; see the notes after them.", "structure": {"cell": {"a": 9.636, "b": 9.051, "c": 5.184, "beta": 101.16}, "sites": [["Co", "4e", 0, 0.0923, 0.25], ["Co", "4e", 0, 0.7309, 0.25], ["Ge", "8f", 0.1983, 0.4063, 0.2873], ["O", "8f", 0.1175, 0.2564, 0.1177], ["O", "8f", 0.1173, 0.0908, 0.6349], ["O", "8f", 0.1389, 0.4326, 0.593]], "relaxed_in": "r²SCAN+U (U = 2.3 eV on Co)", "starting_structure": "a measured one from the Crystallography Open Database"}, "values": {"filled_shells": {"Co 3d": {"electrons_per_atom": 7.2, "centre_eV": -2.56, "lower_mark_eV": -5.4, "upper_mark_eV": -0.4}, "Ge 4s": {"electrons_per_atom": 0.5, "centre_eV": -8.55, "lower_mark_eV": -9.5, "upper_mark_eV": -5.5}, "Ge 4p": {"electrons_per_atom": 1.0, "centre_eV": -5.48, "lower_mark_eV": -7.2, "upper_mark_eV": -2.7}, "O 2p": {"electrons_per_atom": 5.1, "centre_eV": -3.84, "lower_mark_eV": -7.0, "upper_mark_eV": -1.3}}, "shares_within_0.3_eV_of_the_valence_band_top_percent": {"Co 3d": 81, "O 2p": 18, "the rest": 1}, "shares_within_0.3_eV_of_the_conduction_band_bottom_percent": {"Ge 4s": 31, "O 2p": 13, "Co 3d": 2, "Ge 4p": 1, "the rest": 53}, "shares_of_the_highest_filled_state_percent": {"Co 3d": 81, "O 2p": 19}, "shares_of_the_lowest_empty_state_percent": {"Ge 4s": 31, "O 2p": 10, "Co 3d": 1, "Ge 4p": 1, "the rest": 57}}, "ground_state": {"method": "r²SCAN+U", "program": "our DFT code", "energy_above_hull_meV_per_atom": 12, "magnetic_order": "antiferromagnetic"}, "notes_on_the_results": {"notes": ["The rest of the states lies in shells that aren't named, such as most elements' outer s, or in no orbital, as between the atoms. At the conduction-band bottom it is so large that the named shells are a poor description. Most metals' empty p shells aren't projected on, so their neighbours' counts and shares take in part of that weight.", "The remaining notes are on the crystal's structure and ground state.", "One compound that might be among its lowest competing phases, Co₂₉Ge₁₃O₅₆ (from the Materials Project, space group R3, with 98 atoms in its primitive cell), went uncalculated, so the energy above the hull may be too low.", "Another structure of this formula, one built by analogy with a form of MnGeO₃, in space group R-3, lies 8 meV per atom below the crystal.", "The electrons with a U may settle in several states, and this is the lowest that a search found in this cell."]}, "run_times": {"this_property": ["Our DFT code, r²SCAN+U single point with density of states (40 atoms, 45 k-points, 396-point k-mesh for the density of states, spin-polarised): 2.6 min on 16 vCPUs (AMD EPYC)."]}}